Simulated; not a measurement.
{"formula": "Ba4CaMn2O9", "space_group": "P321", "property": "magnetic ground state among collinear orders", "method": {"name": "r²SCAN+U (U = 1.7 eV on Mn)", "program": "dft", "known_error": "On oxides and halides with a U in our tests, it told rightly whether a magnet has a net moment or is an antiferromagnet in 158 of 184, missed measured ordered moments by 0.3 μB on average, and gave an order to 10 of 11 that really have none. Its competing phases and elements may have used any of our builds. Put on one zero, their energies agreed within 0.13 meV per atom in nine of ten, but about one magnetic run in fifty ended in another state."}, "notes": ["The moments are spins alone, and a site's is that within a sphere whose radius is about 0.4 of its atom's shortest bond.", "A label such as Mn1 counts that element's sites, in the structure's order.", "In our tests on oxides, the gap in r²SCAN with a U missed measured ones by 0.5 eV on average, and was about as often too wide as too narrow."], "caution": "Some of these results are doubtful; see the notes after them.", "values": {"magnetic_order": "antiferromagnetic", "kind_of_order_is_decided_in_this_method": true, "net_moment_μB_per_formula_unit": 0.0, "site_moments_μB": {"Mn1": [2.6, -2.6], "Mn2": [2.57, -2.57], "Mn3": [2.6, -2.6]}, "list_of_orders": [{"order": "the ground state's order (spins opposed in all of the Mn1–Mn1 pairs at 2.59 Å, all of the Mn2–Mn3 pairs at 2.62 Å and all of the Mn1–Mn2 pairs at 5.88 Å)", "energy_meV_per_magnetic_atom": -5.0}, {"order": "spins opposed in all of the Mn1–Mn1 pairs at 2.59 Å, all of the Mn2–Mn3 pairs at 2.62 Å and none of the Mn1–Mn2 pairs at 5.88 Å", "energy_meV_per_magnetic_atom": -4.5}, {"order": "spins opposed in all of the Mn1–Mn1 pairs at 2.59 Å, all of the Mn2–Mn3 pairs at 2.62 Å and 2/3 of the Mn1–Mn2 pairs at 5.88 Å", "energy_meV_per_magnetic_atom": -4.5}, {"order": "parallel spins", "energy_meV_per_magnetic_atom": 0}]}, "structure": {"cell": {"a": 10.131, "c": 8.201}, "sites": [["Ba", "3e", 0.3583, 0, 0], ["Ba", "3f", 0.3259, 0, 0.5], ["Ba", "6g", 0.0277, 0.6896, 0.7427], ["Ca", "1a", 0, 0, 0], ["Ca", "2d", "1/3", "2/3", 0.2468], ["Mn", "2c", 0, 0, 0.3427], ["Mn", "2d", "1/3", "2/3", 0.586], ["Mn", "2d", "1/3", "2/3", 0.9041], ["O", "3f", 0.8566, 0, 0.5], ["O", "6g", 0.0066, 0.1593, 0.2116], ["O", "6g", 0.181, 0.5261, 0.7457], ["O", "6g", 0.1855, 0.6793, 0.0355], ["O", "6g", 0.1851, 0.6761, 0.4568]], "relaxed_in": "r²SCAN+U (U = 1.7 eV on Mn)", "starting_structure": "a guess, made by putting other elements into another crystal's structure, and relaxing or resizing it with learned potentials"}, "ground_state": {"method": "r²SCAN+U", "program": "dft", "energy_above_hull_meV_per_atom": 0}, "notes_on_the_results": {"notes": ["By their coarse meshes of k-points, the list's energies can be several meV off.", "Spins are opposed in all of the Mn1–Mn1 pairs at 2.58 Å and in all of the Mn2–Mn3 pairs at 2.61 Å.", "This is the lowest state found from 45 collinear starts. The list's distances and energies, per Mn, are from rougher runs with fewer k-points, on the structure relaxed from parallel spins. With the two compared states relaxed and with the full k-points, this state lies 5.5 meV per Mn below parallel spins. The list leaves out further states, from −4.3 up."]}}